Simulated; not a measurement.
{"formula": "HfO2", "space_group": "P2_1/c", "property": "the band gap in LAK, TASK, mTASK or HLE17, semilocal stand-ins for a hybrid", "method": {"name": "a meta-GGA made for gaps, starting from the crystal as relaxed in r²SCAN", "program": "VASP 6.6.1", "settings": {"functional": "mTASK"}, "run_in": "mTASK", "in_general": "Each meta-GGA is self-consistent on the ground state's structure and magnetic order, without spin–orbit coupling. In our tests against measured gaps, mean errors for s–p semiconductors and wide-gap insulators were: TASK +0.1 and −0.5 eV, mTASK +0.4 and +0.5, LAK −0.2 and −2.4, HLE17 −0.3 and −1.7, and r²SCAN −0.6 and −2.5. All were low for oxides with empty d shells, and TASK averaged −0.7 in oxides and fluorides. VASP gives the levels, and our own scripts find the band edges. Any check in GPAW calls Libxc through a wrapper of our own for LAK and HLE17, and makes some of its PAW files afresh."}, "values": {"band_gap_in_mTASK_in_eV": 5.72, "excess_of_the_least_direct_gap_over_the_band_gap_in_mTASK_in_eV": 0.07}, "structure": {"cell": {"a": 5.114, "b": 5.181, "c": 5.296, "beta": 99.49}, "sites": [["Hf", "4e", 0.2238, 0.0419, 0.2919], ["O", "4e", 0.0521, 0.7424, 0.5214], ["O", "4e", 0.4302, 0.1665, 0.6558]], "relaxed_in": "r²SCAN", "starting_structure": "a measured one from the Crystallography Open Database"}, "notes_on_the_results": {"notes": ["Band gap in mTASK, by VASP, on the structure that r²SCAN gave: 5.72 eV, indirect, from Γ to the zone-boundary point k = (0.5, 0, 0). The least direct gap is 5.78 eV, at a point near k = (0.46, 0, 0.13). Here k is in the reciprocal axes of the conventional cell.", "Band gap in r²SCAN itself, by our DFT code in the ground state: 4.59 eV, indirect, from Γ to the zone-boundary point k = (0.5, 0, 0)."]}, "run_times": {"this_calculation": ["VASP, mTASK ground state and band-edge search (12 atoms, 72 k-points): 4.3 min on 16 vCPUs (AMD EPYC)."]}}